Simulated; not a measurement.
{"formula": "Tl2PbNp3O12", "space_group": "C2/m", "property": "relaxed structure and formation energy", "method": {"name": "r²SCAN+U (U = 1 eV on Np)", "program": "dft", "known_error": "On 18 oxides and halides of Np and Pu in our tests, each left out of the fit of its elements' energies, it missed measured formation enthalpies by 0.04 eV per atom on average, but, partly against estimated enthalpies, it put some halides 0.05 to 0.27 too low."}, "notes": ["A learned potential took the relaxation's first steps, and DFT finished it. No distortion of lower symmetry was looked for, except any that an order of spins or orbitals brings, so the crystal may be unstable against one.", "The values with spin–orbit coupling rest on a further run, with no atom moved and the spins started along c. All the others leave it out. Without spin–orbit coupling, the formation energy of a compound of Pb or Bi is probably too low.", "The hull is built from a list of measured and predicted phases of these elements, in the same method. Most of those were relaxed by a learned potential and then loosely by DFT, which in a few left the potential's cell as it was.", "The energies of the metals with a U, and of O₂, F₂ and Cl₂, each have a shift that is fitted to measured formation enthalpies.", "A label such as Np1 counts that element's sites, in the structure's order.", "The formation energy is relative to hcp Tl, fcc Pb, Np's fitted energy and O₂'s fitted energy.", "Our list of phases has no other structure of this formula, so none was compared.", "The moments on neptunium are the spins alone, without the orbital moment, which opposes the spin and is usually as large or larger. The real moments on neptunium, and their order, may be quite different, or they may vanish.", "Neptunium has no stable isotope, so this crystal is radioactive.", "Its two gaps alone don't show whether spin–orbit coupling has inverted the bands.", "The formation energy isn't corrected for spin–orbit coupling.", "In our tests on NpO₂ and PuO₂, the gap in r²SCAN+U was 0.9 to 1.4 eV too narrow (against the measured gaps in McCleskey et al., J. Appl. Phys. 113, 013515, 2013).", "With spin–orbit coupling a gap in r²SCAN+U is usually too narrow, unless the bands are inverted, so it needn't be nearer the real one than the gap without.", "r²SCAN+U can choose the wrong magnetic order, or give one to a crystal that really has none.", "With a U, an order of the f orbitals can distort a crystal far more than it really does."], "caution": "Some of these results are doubtful; see the notes after them.", "structure": {"cell": {"a": 11.917, "b": 8.087, "c": 7.138, "beta": 116.2}, "sites": [["Tl", "4i", 0.3813, 0, 0.5884], ["Pb", "2a", 0, 0, 0], ["Np", "2c", 0, 0, 0.5], ["Np", "4e", 0.25, 0.25, 0], ["O", "4i", 0.1353, 0, 0.4401], ["O", "4i", 0.2556, 0, 0.1063], ["O", "8j", 0.0818, 0.1863, 0.7479], ["O", "8j", 0.16, 0.2993, 0.1438]], "relaxed_in": "r²SCAN+U (U = 1 eV on Np)", "before_relaxation": {"source": "a calculated one from the Alexandria database", "space_group": "R-3m", "cell": {"a": 8.133, "c": 16.978}, "sites": [["Tl", "6c", 0, 0, 0.3827], ["Pb", "3a", 0, 0, 0], ["Np", "9d", 0.5, 0, 0.5], ["O", "18h", 0.1224, 0.8776, 0.1499], ["O", "18h", 0.149, 0.851, 0.7233]]}}, "values": {"formation_energy_eV_per_atom": -2.201, "energy_above_hull_meV_per_atom": 115, "band_gap_eV": 1.26, "gap_is_direct": false, "least_direct_gap_eV": 1.28, "density_g_per_cm3": 8.17, "volume_Å3_per_atom": 17.14, "magnetic_order": "ferromagnetic", "kind_of_order_is_decided_in_this_method": false, "net_moment_μB_per_formula_unit": 1.0, "band_gap_with_spin_orbit_eV": 0.89, "dimensions_of_bonding": 3, "is_polar": false, "nearest_neighbours_Å": {"Np–O": 1.83, "Tl–O": 2.64, "Pb–O": 2.8}, "neighbours": {"Tl": "4 O (1 at 2.64, 2 at 2.71 and 1 at 3.09 Å) [TlO₄, all to one side, with angles of 69, 74, 77 and 129°; 2 more O at 3.32 Å]", "Pb": "12 O (2 at 2.80, 6 at 2.83 and 4 at 2.97 Å) [distorted PbO₁₂ icosahedron]", "Np1": "6 O (2 at 1.84 and 4 at 2.20 Å, the nearest two 180° apart) [NpO₆ octahedron, uneven bonds, angles 86 to 94°]", "Np2": "6 O (2 at 1.83, 2 at 2.08 and 2 at 2.15 Å, the nearest two 180° apart) [NpO₆ octahedron, uneven bonds, angles 87 to 93°]", "O1 and O4": "1 Np at 1.83 to 1.84 Å, 1 Tl at 2.64 to 2.71 Å and 1 Pb at 2.83 to 2.97 Å", "O2": "2 Np at 2.15 Å (140° apart), 1 Pb at 2.80 Å and 1 Tl at 3.09 Å", "O3": "2 Np at 2.08 and 2.20 Å (141° apart) and 1 Pb at 2.83 Å"}, "shortest_distances_of_other_pairs_Å": {"Pb–Np": 3.57, "Tl–Tl": 3.57}, "lowest_mixture_of_other_formulas": [{"formula": "Np2O5", "space_group": "C2/c", "share_of_atoms": 0.389, "formation_energy_eV_per_atom": -3.232, "structure_is_from": "the Materials Project"}, {"formula": "PbNpO4", "space_group": "Pbcm", "share_of_atoms": 0.333, "formation_energy_eV_per_atom": -2.451, "structure_is_by_analogy": true}, {"formula": "Tl2O3", "space_group": "Ia-3", "share_of_atoms": 0.278, "formation_energy_eV_per_atom": -0.872, "structure_is_from": "the Materials Project"}], "energy_above_that_mixture_meV_per_atom": 115}, "notes_on_the_results": {"notes": ["The crystal's relaxation began in space group R-3m with 18 atoms in the primitive cell, and didn't keep that symmetry.", "Through its 4 O, Tl shares an edge with 1 Pb, and corners with 2 Pb and 5 Np. Through its 12 O, Pb shares faces with 6 Np, edges with 2 Tl, and corners with 4 Tl. Through its 6 O, Np1 shares faces with 2 Pb, and corners with 2 Tl and 4 Np (Np–O–Np 141°). Through its 6 O, Np2 shares faces with 2 Pb, and corners with 4 Tl and 4 Np (Np–O–Np 140 to 141°).", "The magnetic order is undecided, since the lowest states are too close to rank with confidence. The spins lie 7.1 Å or more apart and hardly couple, so they would be paramagnetic at all but the lowest temperatures.", "Occupations of the f shells' natural orbitals, out of 1 for each spin, with U = 1 eV on Np: Np1, majority 0.99, 0.57, 0.27 × 2, 0.16, 0.14, 0.08 and minority 0.50, 0.22, 0.21, 0.13, 0.12, 0.08, 0.00; Np2, 0.58, 0.33, 0.29, 0.24, 0.22, 0.16, 0.01 in both spins. These 5f orbitals are found without spin–orbit coupling, which would mix them, so the real states are combinations of them.", "The electrons with a U may settle in several states, and this is the lowest that a search found in this cell. The orbitals with a U have less symmetry than the starting structure, and the atoms were free to follow.", "The band gap is indirect, from a point near k = (0.23, 0, −0.23) to the zone-boundary point k = (0, 0, 0.5). Both edges of the gap belong to the minority spin. The least direct gap within one spin lies at a point near k = (0.21, 0, −0.24). Here k is in the reciprocal axes of the conventional cell."]}, "run_times": {"relaxation_and_ground_state": ["The learned potential PET-OMat, first guess at the structure, which DFT may not use (18 atoms): 11 s on 4 vCPUs (AMD EPYC).", "r²SCAN+U single point, 14 runs (18 atoms): from 42 s (24 k-points, light settings) to 2.0 min (36 k-points, spin-polarised) on 4 vCPUs (Intel Xeon), summing to 17 min.", "r²SCAN+U single point, 8 runs (spin-polarised): from 22 s (36 atoms, 15 k-points, light settings) to 1.8 min (36 atoms, 18 k-points, light settings) on 16 vCPUs, summing to 6.7 min.", "r²SCAN+U search for the lowest filling of the orbitals, 3 runs (18 atoms, spin-polarised, light settings): from 36 s to 6.7 min (both of those: 2×2×2 k-mesh) on 4 vCPUs (Intel Xeon), summing to 13 min.", "r²SCAN+U relaxation, 4 runs (spin-polarised): from 96 s (18 atoms, 4×4×4 k-mesh, 2 steps) to 8.4 min (18 atoms, 4×4×4 k-mesh, 19 steps) on 16 vCPUs (Intel Xeon), summing to 19 min.", "r²SCAN+U relaxation, stopped by an error (18 atoms, 60 k-points, spin-polarised, 30 steps): 20 min on 16 vCPUs (Intel Xeon).", "r²SCAN+U single point with band energies, 4 runs (18 atoms, spin-polarised): from 21 s (24 k-points, bands at 17 k-points) to 1.7 min (144 k-points, bands at 90 k-points) on 16 vCPUs (Intel Xeon), summing to 4.1 min.", "r²SCAN+U+SOC single point with band energies, 2 runs (18 atoms, 24 k-points): 3.1 min (bands at 17 k-points) and 13 min (with a search for the band edges over many further k-points) on 16 vCPUs (Intel Xeon).", "Together these used 20 vCPU-hours."]}}